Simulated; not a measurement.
{"film": "silicon-rich hydrogenated amorphous silicon nitride (SiN:H) with 13% H", "gas": "NH₃", "bond": "Si–Si", "reaction": "Si–Si + NH₃ → Si–NH₂ + H–Si", "method": "Plane-wave PAW DFT in VASP 6.6.1, at Γ, in fixed periodic cells with one molecule and no spin. The learned potential PET-MAD, with D3(BJ), proposed paths from each bond's roomiest sides, chose the bonds that DFT repeats, and chose the optimiser's steps. r²SCAN+rVV10 converged every minimum and saddle on its own forces at 400 eV, and relaxed down both sides of each saddle. Vibrations, and the energies that an outcome or a doubt quotes, are also at those settings. The other energies are single points at those structures, at 600 eV and with harder PAW datasets for most non-metals, in r²SCAN+rVV10, r²SCAN, rev-vdW-DF2 and PBE0-D3(BJ), of which the last three may prefer other structures. The top and the products were also tried as a triplet and with opposed spins, in r²SCAN+rVV10.", "cells": "The film is modelled by 5 periodic cells, with no surface, which were chosen from 12 for a low energy and a wide gap. Each was built from chosen groups, with no dangling bond, by Wooten, Winer and Weaire's bond switching on our own rough springs, at a chosen 2.6 g/cm³, so its chemistry is assumed, and a deposited film has more defects. The learned potential PET-MAD-S 1.6 then relaxed each, with or without a brief anneal, and kept whichever of 50 or more local disturbances lowered it, and r²SCAN+rVV10 relaxed it to zero stress. This record uses 3 of them, with their atoms relaxed again in VASP.", "atoms_in_a_cell": {"Si": 52, "N": 56, "H": 16}, "check_against_measurements": "These reactions missed our check against the literature, which is thin, and covers only H₂O and H₂ at Si–O, Ge–O, Si–Si and Si–N. With zero-point energies, r²SCAN+rVV10's lowest energies of reaction were 0.5 to 1.6 eV under four measured enthalpies, in silica, a sodium silicate and amorphous silicon, with one sign right. That mean error of 1.1 eV, or 530% of their size, misses both our first mark of 35% and the looser 0.3 eV that replaced it. Looking afterwards, we found each measured value between our lowest and typical ones, so these quickly made cells' most strained bonds are probably weaker than those that such measurements see. Only two of three measured orders were right, as H₂ came out harder to free from silicon than from its nitride. Two barriers met their mark of 25% on average, which says little: H₂'s release from silicon was 36% too high, and SiO₂'s typical barrier for H₂O matched a value that a model only extrapolates from the growth of cracks.", "known_errors": "In 14 such reactions of small molecules, all four functionals put the top too low against CCSD(T), by 0.16 to 0.23 eV on average (12 to 18%). So their agreement doesn't bound the error, and a rate may be 10³ to 10⁴ times too high at 25 °C, though tunnelling would raise the true one. Their energies of reaction were 0.03 to 0.05 eV off (4 to 8%). At 26 bonds in films, none of them a sulphide or selenide, our second DFT code agreed in r²SCAN+rVV10 to about 0.01 eV (1 to 2%). So did a 2×2×2 mesh, but for In₂O₃ and silicon's Si–Si, where it was 0.05 to 0.08 eV higher (3 to 13%). The search can miss the molecule's lowest pose near a bond, which leaves a barrier too low. The rest is by the learned potential. In a cell twice as wide, tops moved by 0.05 eV on average (3%) and products by 0.08 eV (13%), mostly down. The choice of random bonds leaves a typical value unsure by about 0.2 eV (11% of a top, and 27% of an energy of reaction), and a lowest value depends on these cells' few most strained bonds. In eight cases of silicon's compounds with no metal, a search with twice the effort moved no lowest or median top or energy of reaction by over 0.07 eV (7% of their mean size).", "definitions": "The molecule H–Y splits across one of the film's bonds M–X, to give M–Y and X–H. Here M is Si, X is Si, and Y is the molecule's N. Energies over the free gas include the strain of making room in a cell of fixed volume, which a surface would spare, and which can outweigh the bonds' own energies in a dense film or for a large molecule. The molecule reacts alone, inside the film. A second molecule, a surface, a charge or a radical can lower the barrier greatly. Other reactions, as where H goes to an atom that isn't bonded to M, weren't searched, and may be easier or end lower. These products too may lie lower once they have moved further apart. The top is the path's highest saddle, and the barrier counts from the lowest minimum found before it, which is usually the intact molecule near the bond or bound to M. Its way through the film to that minimum isn't included, and may be the slower step. The potential also proposed other forms of the molecule and of the products near the path's two ends, and the ways between those and the path weren't followed. The energy of reaction is that of the products' lowest form found. Where the film relaxed lower once the gas was taken away, energies count from that. Rates are for one bond, by harmonic transition-state theory, with no tunnelling or back reaction. Only the molecule, M, X and X's own H vibrate, none more softly than 60 cm⁻¹. A prefactor goes with the barrier as given, and so holds the zero-point term. The rate at 1 bar is the rate once there times the chance that a molecule is there, in equilibrium with an ideal gas, and free energies have each gas at 1 bar. The film needn't last at these temperatures.", "search": "The cells have 96 such bonds, counting each from both ends. The potential searched 24 at random, and 24 more whose tops or products were their cell's lowest in a quicker look at the rest. At the random ones it found a saddle at 13, products that didn't last at 8 and no path at 3. Those counts aren't DFT's. At each bond with a barrier the potential then tried eight more poses of the intact molecule, and any in which the film had moved far or settled was passed over. DFT relaxed the lowest if it looked likely to add at least 0.08 eV and a tenth to the barrier, beyond any lasting change of the film at the path's start. ", "summary_eV": {"the lowest top over the free gas": {"r²SCAN+rVV10": 0.47, "r²SCAN": 0.72, "rev-vdW-DF2": 0.66, "PBE0-D3(BJ)": 0.35, "note": "The path's stretches weren't all joined by saddles' own descents, so it may have a further hump."}, "the barrier at the bond with the lowest top": {"r²SCAN+rVV10": 1.07, "r²SCAN": 1.05, "rev-vdW-DF2": 1.2, "PBE0-D3(BJ)": 1.01, "note": "The path's stretches weren't all joined by saddles' own descents, so it may have a further hump."}, "the lowest energy of reaction": {"r²SCAN+rVV10": -2.47, "r²SCAN": -2.2, "rev-vdW-DF2": -2.22, "PBE0-D3(BJ)": -2.38}, "a typical top over the free gas": {"r²SCAN+rVV10": 2.48, "r²SCAN": 2.77, "rev-vdW-DF2": 2.5, "PBE0-D3(BJ)": 2.34, "note": "It's over 3 bonds. The potential found a path of this reaction's own at only 13 of 24 random bonds. A doubt at one of them: The path's stretches weren't all joined by saddles' own descents, so it may have a further hump."}, "a typical barrier": {"r²SCAN+rVV10": 2.05, "r²SCAN": 2.05, "rev-vdW-DF2": 2.04, "PBE0-D3(BJ)": 2.01, "note": "It's over 3 bonds. The potential found a path of this reaction's own at only 13 of 24 random bonds. A doubt at one of them: The path's stretches weren't all joined by saddles' own descents, so it may have a further hump."}, "a typical energy of reaction": {"r²SCAN+rVV10": 0.74, "r²SCAN": 1.01, "rev-vdW-DF2": 0.92, "PBE0-D3(BJ)": 0.56, "note": "It's over 3 bonds. The potential found a path of this reaction's own at only 13 of 24 random bonds."}}, "methods_agree_on": {"the sign of the lowest energy of reaction": true, "the sign of a typical energy of reaction": true, "the order of the bonds' tops": true, "the order of their energies of reaction": true}, "bonds": [{"cell": 1, "atoms_M_and_X": [10, 13], "chosen_for": "low products", "outcome": "The path has one saddle. The barrier counts from another minimum of the molecule's, which lies 2.19 eV under the path's start. That minimum was found close by in another search, which may not be among these runs. The molecule rests on another atom than M, and the barrier includes its move from there, where it may split more easily. The products' lowest form is 1.15 eV under the path's own end.", "over_the_free_gas_and_the_bare_film_eV": {"before the top": {"r²SCAN+rVV10": -0.96, "r²SCAN": -0.67, "rev-vdW-DF2": -0.87, "PBE0-D3(BJ)": -0.99}, "top": {"r²SCAN+rVV10": 3.05, "r²SCAN": 3.34, "rev-vdW-DF2": 3.07, "PBE0-D3(BJ)": 2.97}, "products": {"r²SCAN+rVV10": -2.47, "r²SCAN": -2.2, "rev-vdW-DF2": -2.22, "PBE0-D3(BJ)": -2.38}}, "barrier_eV": {"r²SCAN+rVV10": 4.01, "r²SCAN": 4.01, "rev-vdW-DF2": 3.94, "PBE0-D3(BJ)": 3.96}, "r²SCAN+rVV10": {"zero-point_energies_to_add_eV": {"before the top": 0.15, "top": 0.02, "products": 0.04}, "top's_imaginary_wavenumber_with_the_rest_of_the_film_held_per_cm": 1434, "bare_film": {"M's_neighbours_Å": "N 1.76, N 1.76, N 1.78, Si 2.37", "X's_neighbours_Å": "N 1.77, N 1.80, N 1.81, Si 2.37", "angles_at_X_from_M_degrees": [98, 98, 117], "distances_Å": {"M–X": 2.37}, "Bader_charges": {"M": 2.43, "X": 2.12}, "gap_at_Γ_eV": {"r²SCAN+rVV10": 2.51, "PBE0-D3(BJ)": 3.99}}, "before the top": {"distances_Å": {"M–X": 2.37, "M–Y": 4.38, "Y–H": 1.03, "X–H": 5.22}, "Bader_charges": {"M": 2.42, "X": 2.13, "Y": -1.36, "H": 0.47}, "Y's_neighbours_Å": "H 1.02, H 1.02, H 1.03, Si 1.99", "other_bonds_changed": {"made": {"Si–N(Y)": 1}}, "gap_at_Γ_eV": {"r²SCAN+rVV10": 2.48, "PBE0-D3(BJ)": 3.95}}, "top": {"distances_Å": {"M–X": 2.61, "M–Y": 2.38, "Y–H": 1.44, "X–H": 2.1}, "Bader_charges": {"M": 2.63, "X": 2.37, "Y": -1.4, "H": -0.1}, "other_bonds_changed": {"made": {"Si–N(Y)": 1}}, "gap_at_Γ_eV": {"r²SCAN+rVV10": 1.94, "PBE0-D3(BJ)": 3.37}}, "products": {"distances_Å": {"M–X": 4.27, "M–Y": 1.71, "Y–H": 5.57, "X–H": 1.47}, "Bader_charges": {"M": 3.09, "X": 2.96, "Y": -1.62, "H": -0.66}, "Y's_neighbours_Å": "H 1.01, H 1.01, Si 1.71", "gap_at_Γ_eV": {"r²SCAN+rVV10": 2.5, "PBE0-D3(BJ)": 3.99}}, "rates": {"25 °C": {"log10_prefactor_per_s": 14.8, "log10_rate_once_there_per_s": -52.9, "log10_rate_at_1_bar_per_s": -52.9, "its_range_over_the_methods": [-53.0, -51.8], "free_energy_of_reaction_eV": -1.96}, "400 °C": {"log10_prefactor_per_s": 13.6, "log10_rate_once_there_per_s": -16.4, "log10_rate_at_1_bar_per_s": -18.6, "its_range_over_the_methods": [-20.7, -17.9], "free_energy_of_reaction_eV": -1.33}, "900 °C": {"log10_prefactor_per_s": 13.2, "log10_rate_once_there_per_s": -4.0, "log10_rate_at_1_bar_per_s": -8.7, "its_range_over_the_methods": [-9.9, -8.3], "free_energy_of_reaction_eV": -0.54}}}}, {"cell": 1, "atoms_M_and_X": [17, 6], "chosen_for": "a low top", "outcome": "The path has 2 saddles. The barrier counts from another minimum of the molecule's, which lies 0.09 eV under the path's start. M and X are still bonded at the path's end, so any barrier to their parting isn't included.", "over_the_free_gas_and_the_bare_film_eV": {"top": {"r²SCAN+rVV10": 1.16, "r²SCAN": 1.44, "rev-vdW-DF2": 1.17, "PBE0-D3(BJ)": 1.03}, "products": {"r²SCAN+rVV10": -0.41, "r²SCAN": -0.16, "rev-vdW-DF2": -0.15, "PBE0-D3(BJ)": -0.6}}, "r²SCAN+rVV10": {"zero-point_energies_to_add_eV": {"before the top": 0.12, "top": -0.02, "products": 0.12}, "top's_imaginary_wavenumber_with_the_rest_of_the_film_held_per_cm": 902, "each_step's_start,_saddle_and_end_over_the_path's_start,_at_the_search's_settings,_eV": [[0.0, 1.45, 0.07], [0.07, 0.79, -0.08]], "bare_film": {"M's_neighbours_Å": "N 1.75, N 1.80, N 1.81, Si 2.43", "X's_neighbours_Å": "H 1.48, N 1.74, N 1.81, Si 2.43", "angles_at_X_from_M_degrees": [106, 110, 117], "distances_Å": {"M–X": 2.43}, "Bader_charges": {"M": 2.22, "X": 2.26}, "gap_at_Γ_eV": {"r²SCAN+rVV10": 2.51, "PBE0-D3(BJ)": 3.99}}, "before the top": {"distances_Å": {"M–X": 2.44, "M–Y": 4.32, "Y–H": 1.02, "X–H": 3.26}, "Bader_charges": {"M": 2.23, "X": 2.25, "Y": -1.27, "H": 0.42}, "Y's_neighbours_Å": "H 1.02, H 1.02, H 1.02", "gap_at_Γ_eV": {"r²SCAN+rVV10": 2.51, "PBE0-D3(BJ)": 3.99}}, "top": {"distances_Å": {"M–X": 3.16, "M–Y": 3.01, "Y–H": 1.19, "X–H": 2.25}, "Bader_charges": {"M": 1.93, "X": 2.92, "Y": -1.48, "H": 0.32}, "other_bonds_changed": {"made": {"Si(X)–N(Y)": 1}}, "gap_at_Γ_eV": {"r²SCAN+rVV10": 2.3, "PBE0-D3(BJ)": 3.71}}, "products": {"distances_Å": {"M–X": 3.28, "M–Y": 1.78, "Y–H": 2.37, "X–H": 1.48}, "Bader_charges": {"M": 3.09, "X": 2.94, "Y": -1.7, "H": -0.65}, "Y's_neighbours_Å": "H 1.03, H 1.03, Si 1.78, Si 2.01", "other_bonds_changed": {"made": {"Si(X)–N(Y)": 1}}, "gap_at_Γ_eV": {"r²SCAN+rVV10": 2.41, "PBE0-D3(BJ)": 3.85}}, "atoms_about_M_at_the_top_Å": "Si(M) 0.00 0.00 0.00; N 1.47 0.04 1.01; N -0.09 1.76 -0.47; N -1.57 -0.45 0.85; H(H) -0.02 -1.00 -1.63; Si 0.15 1.95 -2.17; N(Y) -0.25 -2.00 -2.24; Si(X) -0.01 -3.07 -0.75; N 2.90 -0.50 -1.21; N -1.25 1.19 -2.87; H -1.17 -1.96 -2.69; N -0.73 -3.39 0.85; N 1.69 -3.15 -0.63; H 0.44 -2.28 -2.96; N -2.93 -2.64 -0.48; H -0.54 -4.25 -1.43; Si -2.46 -3.71 0.79; Si 2.18 -4.74 -0.08", "rates": {"25 °C": {"log10_prefactor_per_s": 14.6, "its_range_over_the_methods": [-18.8, -12.0], "free_energy_of_reaction_eV": 0.18}, "400 °C": {"log10_prefactor_per_s": 13.3, "log10_rate_at_1_bar_per_s": -3.5, "its_range_over_the_methods": [-5.6, -2.6], "free_energy_of_reaction_eV": 0.88}, "900 °C": {"log10_prefactor_per_s": 12.9, "log10_rate_at_1_bar_per_s": 0.3, "its_range_over_the_methods": [-0.9, 0.8], "free_energy_of_reaction_eV": 1.77}}}, "doubts": ["Some of these results are doubtful; see the notes after them."], "notes_on_the_results": {"doubts": ["The path's stretches weren't all joined by saddles' own descents, so it may have a further hump."]}}, {"cell": 1, "atoms_M_and_X": [23, 50], "chosen_for": "being typical", "no_result": "r²SCAN+rVV10 gave no result here. The search hadn't ended after 240 DFT calculations."}, {"cell": 3, "atoms_M_and_X": [9, 26], "chosen_for": "being typical", "outcome": "The path has one saddle. The barrier counts from another minimum of the molecule's, which lies 0.35 eV under the path's start. That minimum was found close by in another search, which may not be among these runs. The molecule rests on another atom than M, and the barrier includes its move from there, where it may split more easily. The products' lowest form is 0.63 eV under the path's own end. M and X are still bonded at the path's end, so any barrier to their parting isn't included.", "over_the_free_gas_and_the_bare_film_eV": {"before the top": {"r²SCAN+rVV10": 0.95, "r²SCAN": 1.26, "rev-vdW-DF2": 0.97, "PBE0-D3(BJ)": 0.81}, "top": {"r²SCAN+rVV10": 2.38, "r²SCAN": 2.66, "rev-vdW-DF2": 2.38, "PBE0-D3(BJ)": 2.3}, "products": {"r²SCAN+rVV10": 1.07, "r²SCAN": 1.33, "rev-vdW-DF2": 1.23, "PBE0-D3(BJ)": 0.88}}, "barrier_eV": {"r²SCAN+rVV10": 1.44, "r²SCAN": 1.41, "rev-vdW-DF2": 1.41, "PBE0-D3(BJ)": 1.49}, "r²SCAN+rVV10": {"zero-point_energies_to_add_eV": {"before the top": 0.16, "top": -0.05, "products": 0.07}, "top's_imaginary_wavenumber_with_the_rest_of_the_film_held_per_cm": 1081, "bare_film": {"M's_neighbours_Å": "N 1.73, N 1.74, N 1.79, Si 2.34", "X's_neighbours_Å": "N 1.77, N 1.79, Si 2.34, Si 2.34", "angles_at_X_from_M_degrees": [98, 118, 121], "distances_Å": {"M–X": 2.34}, "Bader_charges": {"M": 2.14, "X": 1.75}, "gap_at_Γ_eV": {"r²SCAN+rVV10": 2.65, "PBE0-D3(BJ)": 4.08}}, "before the top": {"distances_Å": {"M–X": 2.37, "M–Y": 3.34, "Y–H": 1.02, "X–H": 3.31}, "Bader_charges": {"M": 2.12, "X": 1.67, "Y": -1.38, "H": 0.45}, "Y's_neighbours_Å": "H 1.02, H 1.02, H 1.03, Si 1.98", "other_bonds_changed": {"made": {"Si–N(Y)": 1}}, "gap_at_Γ_eV": {"r²SCAN+rVV10": 2.59, "PBE0-D3(BJ)": 4.02}}, "top": {"distances_Å": {"M–X": 2.37, "M–Y": 1.86, "Y–H": 1.45, "X–H": 1.9}, "Bader_charges": {"M": 2.88, "X": 1.54, "Y": -1.51, "H": -0.3}, "other_bonds_changed": {"made": {"Si–H(H)": 1}}, "gap_at_Γ_eV": {"r²SCAN+rVV10": 2.44, "PBE0-D3(BJ)": 3.88}}, "products": {"distances_Å": {"M–X": 2.97, "M–Y": 1.75, "Y–H": 2.4, "X–H": 1.45}, "Bader_charges": {"M": 3.1, "X": 2.44, "Y": -1.72, "H": -0.69}, "Y's_neighbours_Å": "H 1.02, H 1.03, Si 1.75, Si 2.10", "other_bonds_changed": {"made": {"Si(X)–N(Y)": 1}}, "gap_at_Γ_eV": {"r²SCAN+rVV10": 2.67, "PBE0-D3(BJ)": 4.1}}, "atoms_about_M_at_the_top_Å": "Si(M) 0.00 0.00 0.00; N -0.37 -0.38 -1.70; N -1.33 -1.00 0.72; N -0.41 1.78 0.25; N(Y) 1.78 0.03 -0.53; Si(X) 1.21 -0.38 2.00; H(H) 2.20 -0.93 0.47; H 2.08 -0.25 -1.46; H 2.44 0.75 -0.22; Si 0.98 2.40 1.15; Si -2.78 -0.19 0.81; Si 0.23 0.87 -2.77; Si -0.54 -2.06 -2.03; N 1.79 1.24 2.32; N 1.03 -1.24 3.48; H 3.61 1.33 -0.59; Si 3.09 -2.13 1.35; H 3.84 -0.94 -1.92; N 3.72 -2.88 -0.10; Si 0.58 -0.26 4.85; N 4.27 -1.19 2.28; Si 4.67 -1.66 -0.91", "rates": {"25 °C": {"log10_prefactor_per_s": 16.2, "log10_rate_once_there_per_s": -8.1, "log10_rate_at_1_bar_per_s": -34.6, "its_range_over_the_methods": [-39.3, -33.2], "free_energy_of_reaction_eV": 1.61}, "400 °C": {"log10_prefactor_per_s": 14.5, "log10_rate_once_there_per_s": 3.8, "log10_rate_at_1_bar_per_s": -12.8, "its_range_over_the_methods": [-14.9, -12.2], "free_energy_of_reaction_eV": 2.27}, "900 °C": {"log10_prefactor_per_s": 14.1, "log10_rate_once_there_per_s": 7.9, "log10_rate_at_1_bar_per_s": -5.2, "its_range_over_the_methods": [-6.4, -4.8], "free_energy_of_reaction_eV": 3.11}}}}, {"cell": 3, "atoms_M_and_X": [15, 8], "chosen_for": "being typical", "outcome": "The path has one saddle. The products' lowest form is 0.05 eV under the path's own end.", "over_the_free_gas_and_the_bare_film_eV": {"before the top": {"r²SCAN+rVV10": 0.95, "r²SCAN": 1.26, "rev-vdW-DF2": 0.97, "PBE0-D3(BJ)": 0.81}, "top": {"r²SCAN+rVV10": 2.26, "r²SCAN": 2.55, "rev-vdW-DF2": 2.26, "PBE0-D3(BJ)": 2.11}, "products": {"r²SCAN+rVV10": 0.5, "r²SCAN": 0.77, "rev-vdW-DF2": 0.68, "PBE0-D3(BJ)": 0.38}}, "barrier_eV": {"r²SCAN+rVV10": 1.31, "r²SCAN": 1.3, "rev-vdW-DF2": 1.3, "PBE0-D3(BJ)": 1.29}, "r²SCAN+rVV10": {"zero-point_energies_to_add_eV": {"before the top": 0.15, "top": -0.01, "products": 0.06}, "top's_imaginary_wavenumber_with_the_rest_of_the_film_held_per_cm": 1008, "bare_film": {"M's_neighbours_Å": "H 1.49, N 1.73, N 1.75, Si 2.36", "X's_neighbours_Å": "N 1.73, N 1.75, N 1.75, Si 2.36", "angles_at_X_from_M_degrees": [104, 107, 116], "distances_Å": {"M–X": 2.36}, "Bader_charges": {"M": 2.26, "X": 2.27}, "gap_at_Γ_eV": {"r²SCAN+rVV10": 2.65, "PBE0-D3(BJ)": 4.08}}, "before the top": {"distances_Å": {"M–X": 2.46, "M–Y": 1.98, "Y–H": 1.02, "X–H": 3.27}, "Bader_charges": {"M": 2.52, "X": 2.08, "Y": -1.38, "H": 0.41}, "Y's_neighbours_Å": "H 1.02, H 1.03, H 1.03, Si 1.98", "gap_at_Γ_eV": {"r²SCAN+rVV10": 2.59, "PBE0-D3(BJ)": 4.02}}, "top": {"distances_Å": {"M–X": 3.25, "M–Y": 1.72, "Y–H": 1.22, "X–H": 1.96}, "Bader_charges": {"M": 3.02, "X": 2.0, "Y": -1.6, "H": 0.26}, "gap_at_Γ_eV": {"r²SCAN+rVV10": 2.11, "PBE0-D3(BJ)": 3.51}}, "products": {"distances_Å": {"M–X": 3.39, "M–Y": 1.68, "Y–H": 2.44, "X–H": 1.45}, "Bader_charges": {"M": 3.02, "X": 3.01, "Y": -1.7, "H": -0.71}, "Y's_neighbours_Å": "H 1.01, H 1.02, Si 1.68", "gap_at_Γ_eV": {"r²SCAN+rVV10": 2.64, "PBE0-D3(BJ)": 4.06}}, "atoms_about_M_at_the_top_Å": "Si(M) 0.00 0.00 0.00; H -0.68 -0.59 -1.17; N 1.68 -0.14 -0.25; N -0.64 -0.78 1.40; N(Y) -0.63 1.60 -0.01; H(H) -0.28 1.69 1.16; H -0.01 2.30 -0.49; H -1.61 1.71 -0.29; Si -0.94 -2.39 0.81; Si 1.88 -1.82 -0.62; N 0.41 -2.70 -0.34; Si -1.11 0.12 2.86; Si(X) 0.96 1.60 2.67; H -1.00 3.59 0.97; N 1.11 3.68 -0.46; N -0.04 1.02 4.00; Si 2.25 3.42 0.79; N 2.62 1.10 3.15; N 1.36 3.28 2.32; Si -0.30 4.54 0.11; Si 3.83 1.94 2.33; Si 2.90 1.35 4.81; Si 2.41 3.90 3.58", "rates": {"25 °C": {"log10_prefactor_per_s": 15.4, "log10_rate_once_there_per_s": -6.8, "log10_rate_at_1_bar_per_s": -33.1, "its_range_over_the_methods": [-38.1, -30.5], "free_energy_of_reaction_eV": 1.02}, "400 °C": {"log10_prefactor_per_s": 14.0, "log10_rate_once_there_per_s": 4.2, "log10_rate_at_1_bar_per_s": -12.2, "its_range_over_the_methods": [-14.4, -11.1], "free_energy_of_reaction_eV": 1.66}, "900 °C": {"log10_prefactor_per_s": 13.6, "log10_rate_once_there_per_s": 8.0, "log10_rate_at_1_bar_per_s": -4.9, "its_range_over_the_methods": [-6.2, -4.3], "free_energy_of_reaction_eV": 2.47}}}}, {"cell": 3, "atoms_M_and_X": [41, 14], "chosen_for": "a low top", "outcome": "The path has one saddle.", "over_the_free_gas_and_the_bare_film_eV": {"before the top": {"r²SCAN+rVV10": -0.6, "r²SCAN": -0.33, "rev-vdW-DF2": -0.53, "PBE0-D3(BJ)": -0.66}, "top": {"r²SCAN+rVV10": 0.47, "r²SCAN": 0.72, "rev-vdW-DF2": 0.66, "PBE0-D3(BJ)": 0.35}, "products": {"r²SCAN+rVV10": -0.61, "r²SCAN": -0.38, "rev-vdW-DF2": -0.33, "PBE0-D3(BJ)": -0.75}}, "barrier_eV": {"r²SCAN+rVV10": 1.07, "r²SCAN": 1.05, "rev-vdW-DF2": 1.2, "PBE0-D3(BJ)": 1.01}, "r²SCAN+rVV10": {"zero-point_energies_to_add_eV": {"before the top": 0.12, "top": -0.04, "products": 0.04}, "top's_imaginary_wavenumber_with_the_rest_of_the_film_held_per_cm": 1141, "bare_film": {"M's_neighbours_Å": "N 1.74, N 1.78, Si 2.28, Si 2.60", "X's_neighbours_Å": "N 1.83, Si 2.27, Si 2.56, Si 2.60", "angles_at_X_from_M_degrees": [109, 112, 126], "distances_Å": {"M–X": 2.6}, "Bader_charges": {"M": 1.58, "X": 0.91}, "gap_at_Γ_eV": {"r²SCAN+rVV10": 2.65, "PBE0-D3(BJ)": 4.08}}, "before the top": {"distances_Å": {"M–X": 2.62, "M–Y": 2.13, "Y–H": 1.02, "X–H": 2.93}, "Bader_charges": {"M": 2.06, "X": 0.93, "Y": -1.31, "H": 0.44}, "Y's_neighbours_Å": "H 1.02, H 1.02, H 1.03, Si 2.13", "gap_at_Γ_eV": {"r²SCAN+rVV10": 2.43, "PBE0-D3(BJ)": 3.82}}, "top": {"distances_Å": {"M–X": 3.22, "M–Y": 1.83, "Y–H": 1.27, "X–H": 1.76}, "Bader_charges": {"M": 2.17, "X": 1.11, "Y": -1.49, "H": 0.16}, "gap_at_Γ_eV": {"r²SCAN+rVV10": 2.03, "PBE0-D3(BJ)": 3.42}}, "products": {"distances_Å": {"M–X": 3.34, "M–Y": 1.74, "Y–H": 2.31, "X–H": 1.47}, "Bader_charges": {"M": 2.42, "X": 1.5, "Y": -1.58, "H": -0.68}, "Y's_neighbours_Å": "H 1.02, H 1.02, Si 1.74", "gap_at_Γ_eV": {"r²SCAN+rVV10": 2.78, "PBE0-D3(BJ)": 4.24}}, "rates": {"25 °C": {"log10_prefactor_per_s": 15.2, "log10_rate_once_there_per_s": -2.9, "log10_rate_at_1_bar_per_s": -3.0, "its_range_over_the_methods": [-6.5, -1.9], "free_energy_of_reaction_eV": -0.11}, "400 °C": {"log10_prefactor_per_s": 13.7, "log10_rate_once_there_per_s": 5.7, "log10_rate_at_1_bar_per_s": 1.5, "its_range_over_the_methods": [-0.3, 2.4], "free_energy_of_reaction_eV": 0.53}, "900 °C": {"log10_prefactor_per_s": 13.3, "log10_rate_once_there_per_s": 8.7, "log10_rate_at_1_bar_per_s": 3.1, "its_range_over_the_methods": [2.0, 3.6], "free_energy_of_reaction_eV": 1.33}}}, "doubts": ["Some of these results are doubtful; see the notes after them."], "notes_on_the_results": {"doubts": ["The path's stretches weren't all joined by saddles' own descents, so it may have a further hump."]}}, {"cell": 3, "atoms_M_and_X": [44, 39], "chosen_for": "being typical", "outcome": "The path has 2 saddles. The barrier counts from another minimum of the molecule's, which lies 2.71 eV under the path's start.", "over_the_free_gas_and_the_bare_film_eV": {"before the top": {"r²SCAN+rVV10": -0.6, "r²SCAN": -0.34, "rev-vdW-DF2": -0.55, "PBE0-D3(BJ)": -0.63}, "top": {"r²SCAN+rVV10": 2.8, "r²SCAN": 3.09, "rev-vdW-DF2": 2.84, "PBE0-D3(BJ)": 2.62}, "products": {"r²SCAN+rVV10": 0.66, "r²SCAN": 0.93, "rev-vdW-DF2": 0.85, "PBE0-D3(BJ)": 0.42}}, "barrier_eV": {"r²SCAN+rVV10": 3.4, "r²SCAN": 3.43, "rev-vdW-DF2": 3.4, "PBE0-D3(BJ)": 3.25}, "r²SCAN+rVV10": {"zero-point_energies_to_add_eV": {"before the top": 0.07, "top": 0.01, "products": 0.09}, "top's_imaginary_wavenumber_with_the_rest_of_the_film_held_per_cm": 1185, "each_step's_start,_saddle_and_end_over_the_path's_start,_at_the_search's_settings,_eV": [[-0.08, 0.44, 0.28], [0.28, 0.7, -1.44]], "bare_film": {"M's_neighbours_Å": "N 1.73, N 1.73, Si 2.27, Si 2.37", "X's_neighbours_Å": "H 1.48, N 1.74, N 1.79, Si 2.37", "angles_at_X_from_M_degrees": [100, 114, 119], "distances_Å": {"M–X": 2.37}, "Bader_charges": {"M": 1.52, "X": 2.06}, "gap_at_Γ_eV": {"r²SCAN+rVV10": 2.65, "PBE0-D3(BJ)": 4.08}}, "before the top": {"distances_Å": {"M–X": 2.36, "M–Y": 5.6, "Y–H": 1.02, "X–H": 5.17}, "Bader_charges": {"M": 1.54, "X": 2.07, "Y": -1.22, "H": 0.41}, "Y's_neighbours_Å": "H 1.02, H 1.02, H 1.02", "gap_at_Γ_eV": {"r²SCAN+rVV10": 2.66, "PBE0-D3(BJ)": 4.08}}, "top": {"distances_Å": {"M–X": 3.86, "M–Y": 1.81, "Y–H": 2.67, "X–H": 1.7}, "Bader_charges": {"M": 1.95, "X": 1.98, "Y": -1.77, "H": 0.07}, "other_bonds_changed": {"made": {"Si(X)–N": 1, "Si–N(Y)": 1}, "parted": {"Si(X)–N": 1}}, "gap_at_Γ_eV": {"r²SCAN+rVV10": 2.52, "PBE0-D3(BJ)": 3.91}}, "products": {"distances_Å": {"M–X": 3.18, "M–Y": 1.85, "Y–H": 2.49, "X–H": 1.5}, "Bader_charges": {"M": 2.01, "X": 2.85, "Y": -1.76, "H": -0.68}, "Y's_neighbours_Å": "H 1.03, H 1.03, Si 1.85, Si 1.90", "other_bonds_changed": {"made": {"Si–N(Y)": 1}}, "gap_at_Γ_eV": {"r²SCAN+rVV10": 2.96, "PBE0-D3(BJ)": 4.42}}, "rates": {"25 °C": {"log10_prefactor_per_s": 12.2, "log10_rate_once_there_per_s": -45.2, "log10_rate_at_1_bar_per_s": -45.2, "its_range_over_the_methods": [-47.7, -42.8], "free_energy_of_reaction_eV": 1.23}, "400 °C": {"log10_prefactor_per_s": 11.1, "log10_rate_once_there_per_s": -14.3, "log10_rate_at_1_bar_per_s": -16.7, "its_range_over_the_methods": [-18.9, -15.4], "free_energy_of_reaction_eV": 1.92}, "900 °C": {"log10_prefactor_per_s": 10.7, "log10_rate_once_there_per_s": -3.9, "log10_rate_at_1_bar_per_s": -7.7, "its_range_over_the_methods": [-9.0, -6.9], "free_energy_of_reaction_eV": 2.82}}}, "doubts": ["Some of these results are doubtful; see the notes after them."], "notes_on_the_results": {"doubts": ["The path's stretches weren't all joined by saddles' own descents, so it may have a further hump."]}}], "run_times": ["r²SCAN+rVV10 relaxation of the film alone, in VASP, 3 runs (124 atoms): 217 to 286 s each on 16 vCPUs (AMD EPYC, Intel Xeon).", "a search for the reaction's paths with the learned potential PET-MAD and D3(BJ), 3 runs (128 atoms): 7,609 to 11,340 s each on 8 vCPUs (AMD EPYC).", "r²SCAN+rVV10 search for the saddle and its two sides, in VASP, with the learned potential PET-MAD choosing the steps, 7 runs (128 atoms): 1,577 to 21,401 s each on 16 vCPUs (AMD EPYC, Intel Xeon).", "r²SCAN+rVV10 relaxation of the products, in VASP, with the learned potential PET-MAD choosing the steps, 7 runs (128 atoms): 199 to 474 s each on 16 vCPUs (AMD EPYC, Intel Xeon).", "r²SCAN+rVV10 relaxation of the film once the gas is taken out, in VASP, with the learned potential PET-MAD choosing the steps, 6 runs (124 atoms): 274 to 798 s each on 16 vCPUs (AMD EPYC, Intel Xeon).", "a search for the molecule's other poses with the learned potential PET-MAD and D3(BJ), 6 runs (128 atoms): 85 to 176 s each on 4 vCPUs (AMD EPYC).", "single points in r²SCAN+rVV10, then rev-vdW-DF2, then r²SCAN, then PBE0-D3(BJ), in VASP, 21 runs (4 to 128 atoms): 165 to 1,842 s each on 16 vCPUs (AMD EPYC, Intel Xeon).", "r²SCAN+rVV10 vibrations of the reacting atoms, by finite differences, in VASP, 24 runs (124 to 128 atoms): 592 to 2,626 s each on 16 vCPUs (AMD EPYC, Intel Xeon).", "r²SCAN+rVV10 single points with no spin, opposed spins and as a triplet, in VASP, 12 runs (128 atoms): 355 to 1,035 s each on 16 vCPUs (AMD EPYC, Intel Xeon).", "r²SCAN+rVV10 relaxation of the intact molecule, in VASP, with the learned potential PET-MAD choosing the steps (128 atoms): 103 s on 16 vCPUs (AMD EPYC).", "r²SCAN+rVV10 relaxation and vibrations of the free gas, in VASP (4 atoms): 650 s on 16 vCPUs (Intel Xeon)."]}